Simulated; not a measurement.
{"fragment": "Ti(HI)NI3", "formula": "TiHNI4", "face": "TiN(100)", "about": "Part of a network of reactions for the thermal atomic layer deposition of TiN on itself. The slab was cut from the crystal at rev-vdW-DF2's lattice (a = 4.230 Å), and is 6.4 Å thick, with its lowest 50% of atoms held and N and Ti outermost. In rev-vdW-DF2 it had the lowest surface energy of 6 endings with the film's own formula, of 6 low-index faces that aren't polar, each in its smallest cell. In rev-vdW-DF2's tests of this slab with Cl, CO and an adatom, a finer k-mesh than the energies' moved an energy of adsorption by up to 0.03 eV (1.4%), a wider cell (where the site was the same) by 0.010 eV (0.5%), and more held layers by 0.12 eV (6.2%), where the percentages are of those energies' mean size. Its low work function can bring the program's warning of density in the vacuum, but 7.5 Å more vacuum moved the energies of NH₃, NH₂ and Br by under 0.001 eV (0.1% of their binding). Vibrations are taken on a rigid slab, so by the reduced mass the stretch of a bond to one of its N, other than H's, can be a quarter or more too low.", "method": "Plane-wave PAW DFT. rev-vdW-DF2 made the structures and vibrations, from starts that learned potentials proposed, and r²SCAN+rVV10, optB88-vdW and RPBE are single points on those structures. optB88-vdW is close kin to rev-vdW-DF2, so their agreement shows little, and RPBE has no dispersion, so it binds large fragments too weakly. A star marks what is adsorbed. Each fragment is alone in its cell on a clean face, where a film that grows is crowded and rough. Energies are electronic, with no zero-point energy unless they say so. The slab is Ti48N48, with its lowest 48 atoms held, in a cell of 1.07 nm² by 25 Å, with a dipole correction. Its k-mesh is 2×2 shifted for structures and 3×3 for energies, which are extrapolated from a Gaussian smearing of 0.2 eV. Each energy had a search for lower electronic states. rev-vdW-DF2's also tested for a magnet, and the other methods have spin only where it found one. Free molecules and solids were relaxed in rev-vdW-DF2 too, in cells and meshes of their own, and each method has one cutoff for them and the slab. Atoms count as bonded within 1.22 times the sum of their covalent radii plus 0.1 Å, and hollows of different stacking aren't told apart. Wavenumbers are with the slab held still, so by the reduced mass the stretch of a bond to one of its atoms is too low, by up to about half where that atom is much the lighter.", "search": "The learned potential PET-MAD relaxed 112 starts, which were made by docking it at random sites. It then tried 96 changes to the lowest. Another learned potential relaxed 144 more starts. DFT relaxed 2 of the proposed structures.", "known_errors": ["Against 9 binding energies of H, O and small molecules on Ru, Rh and Ir, derived from measurements, the mean absolute error was 0.33 eV (29% of the mean size) in rev-vdW-DF2, 0.49 (43%) in r²SCAN+rVV10, 0.33 (29%) in optB88-vdW and 0.29 (25%) in RPBE. In rev-vdW-DF2, all of them were too strong. RPBE's error is mostly that of NH₃ and two alkanes, which it binds too weakly or not at all. In rev-vdW-DF2, 7 differences between them of over 0.2 eV (0.61 on average) were 25% off, and 100% had the right sign. So rev-vdW-DF2 missed our pass mark (0.2 eV and 25%, with differences under 50% off and 85% right in sign). Trends between faces are barely tested. No measured case had a halogen, a precursor or a large ligand, or was on Mo or a compound.", "In all 26 whole reactions that were checked against tabulated enthalpies (of metal halides, carbonyls and RuO₄), all four methods put the way from the gaseous precursor to the film too far uphill, by a mean 1.6 to 1.9 eV a molecule (47% to 57% of the mean size). Their spread doesn't show this error, and how it's shared among the steps is unknown.", "A random 75 early fragments were searched again, about three times as hard and from another seed. In rev-vdW-DF2 that found a state over 0.1 eV lower (3% of a mean formation energy) in 6 of them, by at most 0.8 eV. The larger ones among them had had about 50 to 65 starts on PET-MAD, where later ones have 112."], "first_starts_that_became_something_else_on_PET-MAD": {"TiNI3* + HI*": 43, "TiNI4* + H*": 17, "TiNI3* + H* + I*": 14, "Ti(NH)I3* + I*": 7, "others": 9}, "formation_energy_eV": {"reaction": "Ti(solid) + 4 HI(g) + NH3(g) → Ti(HI)NI3* + 3 H2(g)", "rev-vdW-DF2": -6.83, "r²SCAN+rVV10": -7.66, "optB88-vdW": -7.37, "RPBE": -4.61, "range": "3.05 eV, 46% of their mean size (0.83 eV without RPBE)", "signs": "agree"}, "in_rev-vdW-DF2": {"bonded": "Ti to 1 N and 4 Ti; I to 1 Ti (×3); N to 1 Ti", "bonds_to_the_slab_Å": {"Ti1–N(s)": [2.08], "Ti1–Ti(s)": [2.79, 3.15, 3.16, 3.32], "I4–Ti(s)": [2.88], "I5–Ti(s)": [2.88], "I6–Ti(s)": [2.9], "N7–Ti(s)": [1.84]}, "own_bonds_Å": {"Ti1–I2": 3.2, "I2–H3": 1.64, "Ti1–I4": 2.8, "Ti1–I5": 3.02, "Ti1–I6": 2.82, "Ti1–N7": 1.75}, "bader_charge_e": -1.13, "bader_charges_e": {"Ti1": 1.65, "I2": 0.09, "H3": -0.06, "I4": -0.54, "I5": -0.6, "I6": -0.54, "N7": -1.13}, "work_function_eV": {"clean": 3.17, "with_it": 4.32}, "d_band_centre_of_the_bonded_atoms_when_clean_eV": 0.79, "largest_move_of_a_slab_atom_Å": 0.37, "wavenumbers_cm-1": "25 30 34 43 45 59 73 76 92 95 99 107 152 184 217 261 270 334 611 788 2164", "poses_and_their_eV_above_it_on_the_structures_mesh": [["Ti to 1 N and 4 Ti; I to 1 Ti (×3); N to 1 Ti", 0.0], ["Ti to 1 N and 2 Ti; I to 1 Ti (×3); N to 1 Ti", 0.79]], "structure_Å": "Ti1 0.00 0.00 2.22; I2 -0.42 0.17 5.39; H3 -0.24 -1.35 5.96; I4 0.69 -2.65 2.79; I5 2.90 0.60 2.81; I6 -0.40 2.74 2.80; N7 -1.70 -0.34 2.05; Ti(s) -0.18 2.20 -0.04; Ti(s) -1.90 -0.38 0.22; Ti(s) 0.68 -2.10 -0.04; Ti(s) 2.40 0.49 -0.02; N(s) 0.25 0.05 0.16"}, "run_times": ["a search for a fragment's poses with the learned potential PET-MAD (103 atoms): 673 s on 16 vCPUs (AMD EPYC).", "relaxations with a learned potential, and not DFT (103 atoms): 20 s on one shared H100.", "rev-vdW-DF2 relaxation of a slab, 3 runs (96 to 103 atoms): 72 to 573 s each on 16 vCPUs (Intel Xeon).", "rev-vdW-DF2 single point on a slab, with a search for lower electronic states, 3 runs (96 to 103 atoms): 53 to 355 s each on 16 vCPUs (AMD EPYC, Intel Xeon).", "r²SCAN+rVV10 single point on a slab, with a search for lower electronic states, 2 runs (96 to 103 atoms): 141 to 160 s each on 16 vCPUs (AMD EPYC).", "optB88-vdW single point on a slab, with a search for lower electronic states, 2 runs (96 to 103 atoms): 53 s each on 16 vCPUs (AMD EPYC).", "RPBE single point on a slab, with a search for lower electronic states, 2 runs (96 to 103 atoms): 86 to 125 s each on 16 vCPUs (Intel Xeon).", "rev-vdW-DF2 force constants of an adsorbate by finite differences in the DFT code, 2 runs (103 atoms): 356 to 974 s each on 16 vCPUs (AMD EPYC, Intel Xeon)."]}